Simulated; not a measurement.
{"formula": "ZrPt5Al", "space_group": "P4/mmm", "property": "optical response and colour of a metal", "method": {"name": "r²SCAN", "program": "dft", "known_error": "In our tests on 21 metals, its reflectance near 633 nm missed the measured one by 4 percentage points in the median, but by 19 to 28 in copper, TiN and AuAl₂, and in an earlier test by 38 in VN."}, "notes": ["The spectrum is that of independent particles, without local fields or spin–orbit coupling. The free electrons' damping isn't calculated, but taken as 0.1 eV. The transitions between bands are smeared by 0.1 eV, and their lifetimes, which would smooth peaks and dips, are left out.", "A reflectance is a flat surface's at normal incidence, and the colour is that of its mirror reflection in daylight. They and ε are means over polarisations. The film is free-standing and has that mean ε, and the sunlight is AM1.5G. The sphere is far smaller than the wavelength, and a value for a range is a mean over photon energy.", "The lowest plasmon is taken as the first energy at which ε₁ rises through zero with an ε₂ under 2, or under 5 if that zero is sharp. The strongest peak of energy loss can lie far higher. Over 8 eV ε₁ often grazes zero, so the plasmon can be many eV wide, and another zero could have counted. Its energy hasn't been tested against measurement."], "values": {"unscreened_plasma_energy_of_free_electrons_eV": 4.38, "least_unscreened_plasma_energy_over_polarisations_eV": 3.0, "polarisation_of_plasmon_and_onset": "across c", "lowest_plasmon_eV": 20.15, "interband_onset_eV": null, "reflectance_percent": {"450 nm": 64, "550 nm": 61, "633 nm": 59, "650 nm": 59}, "permittivity_at_633_nm": {"ε1": 23, "ε2": 41}, "interband_ε2": {"0.5 eV": 3.8, "0.75 eV": 11, "1 eV": 13, "1.25 eV": 15, "1.5 eV": 18, "2 eV": 43, "3 eV": 24, "5 eV": 9.1}, "colour_CIELAB": {"L*": 82, "a*": 2, "b*": -3, "C*": 3}, "sunlight_absorbed_by_an_opaque_piece_percent": 44, "daylight_through_a_10_nm_film_percent": 11, "width_of_hyperbolic_range_eV": 0.2, "absorption_of_a_small_sphere_in_water_um2_per_um3": {"400 to 700 nm": 7.4, "700 to 1350 nm": 2.8}, "mean_interband_ε2_from_800_to_2500_nm": 12}, "structure": {"cell": {"a": 4.004, "c": 7.091}, "sites": [["Zr", "1a", 0, 0, 0], ["Pt", "1c", 0.5, 0.5, 0], ["Pt", "4i", 0, 0.5, 0.2848], ["Al", "1d", 0.5, 0.5, 0.5]], "relaxed_in": "r²SCAN", "starting_structure": "a calculated one from the Alexandria database"}, "ground_state": {"method": "r²SCAN", "program": "dft", "energy_above_hull_meV_per_atom": 13, "magnetic_order": "none"}, "notes_on_the_results": {"notes": ["The free electrons' plasma energy is 4.38 eV (4.9 across c and 3.0 along c). The plasmon is given for light polarised across c, where the crystal conducts best. That polarisation's ε₁ first rises through zero at 0.86 eV, but with an ε₂ of 8.6 that is too damped to count as a plasmon. The lowest zero that is sharp, or has little loss, is the plasmon at 20.15 eV.", "Up to 8 eV, the mean ε₂ of the transitions between bands has a local peak of 44 at 2.0 eV. For light polarised across c, the ε₂ of the transitions between bands is already over 1 at 0.3 eV, the lowest energy that is looked at, so no onset is given. A clear window, in which it stays under 1 just above the plasmon, is looked for only where the plasmon lies under 5 eV.", "At 633 nm, by axis, ε is 19 + 31i across c and 32 + 61i along c. Depending on the polarisation, it reflects 56% across c and 66% along c, a contrast of 10 points.", "Between 0.5 and 5 eV, a small sphere of it in water absorbs with its most prominent peak at 0.83 eV, where its cross-section for each volume is 7.4 μm² per μm³ and ε is −3.0 + 8.6i for the polarisation that absorbs most. By 5 eV that cross-section has risen further, to 60. The sphere's plasmon needs ε₁ near −3.5 and a small ε₂.", "From 0.52 eV to 0.72 eV the crystal is hyperbolic: ε₁ is negative for one polarisation and positive for another, and in both larger in size than ε₂. The loss matters least at 0.60 eV, where ε is −36 + 15i across c and 27 + 14i along c. Its lower end is set by the positive ε₁, and just beyond it ε is 10 + 11i along c. Its upper end is set by the positive ε₁, and just beyond it ε is 27 + 27i along c."]}, "run_times": {"this_property": ["r²SCAN single point with independent-particle optics (7 atoms, 512 k-points, 118 bands, k·p interpolation between the k-points): 2.8 min on 4 vCPUs (Intel Xeon)."]}}